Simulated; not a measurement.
{"film": "amorphous In–Ga–Zn oxide (In:Ga:Zn = 1:1:2)", "defect": "one H in an oxygen vacancy", "method": "Plane-wave PAW DFT in VASP 6.6.1, with the potentials In_d, Ga_d_GW, Zn, O and H, at 450 eV, in a periodic amorphous cell of about 72 metal atoms, made self-consistent at the one k-point (¼, ¼, ¼). Each run begins with a rough one in PBEsol, which in a charged cell gives a BRMIX warning, as it starts from neutral atoms. Every run is a single point at a structure that r²SCAN relaxed in our DFT code, in a cell that a learned potential had quenched. A defect's structure is a minimum from a search about one site. It needn't be the lowest there, nor its charge the stable one. The cell has one defect for about 100 O, and a uniform background cancels any charge. Its O are matched to the perfect film's by the least movement, which also names any vacant site, and a distance from the defect is from the nearest of that site and its H. r²SCAN and LAK are meta-GGAs, and HSE06 is a screened hybrid. A quadrupole coupling, as NMR sees it, is C_Q = eQV_zz/h, where V_zz is the largest principal value in size of the electric field gradient at the nucleus, with the atoms at rest and no spin. η is that tensor's asymmetry, from 0 to 1, and near 1 the sign of C_Q means little. Q is 2.85783 for ²H, −25.58 for ¹⁷O, 772 for ¹¹⁵In, 107 for ⁷¹Ga and 122 for ⁶⁷Zn, in mb (Pyykkö, Mol. Phys. 116, 1328, 2018), the last good to 8%. The cores are frozen, so their polarisation is left out. The atoms described are any H, any hydroxyl's O, the nearest metal to any H on metal and, where electrons are trapped, the nearby metal or pair of metals whose spheres gain most s electrons in r²SCAN. Beside an H, those must also match the metals that hold the electrons in our DFT code. If that leaves no O or no metal, the most changed one is added, which is that within 4 Å whose 1s level the defect moves most, up or down. In, Ga and Zn count as bonded to O within 2.65, 2.35 and 2.5 Å, and to H within 2.45, 2.2 and 2.25, and H to O within 1.3.", "film's_making": "The film is modelled by 8 cubic, periodic and stoichiometric cells of 162 atoms, with no surface and no hydrogen of their own. A learned potential cooled each from a melt, at 30 K/ps from 1,900 to 700 K, at no pressure. Most compositions were cooled more slowly, but those like this one then tend to crystallise. r²SCAN relaxed the cells to zero pressure, though a cube keeps a shear stress of about 1 GPa, and aged them: it put a vacancy (neutral, and +2) or a proton at each O, or a hydride beside each metal atom, relaxed, undid that and relaxed again, and kept any form that was over 0.04 eV lower with no O–O or metal–metal bond. A wider search can still find lower ones. A sputtered or ALD film isn't made so, and its structure may differ.", "known_errors": "Against PySCF's r²SCAN with all electrons in 11 small molecules, the gradients at In, Ga and Zn were on average 10 to 12% too small with the usual potentials, and 2 to 4% with semicore ones, which free the next s and p shells. With either they were about 4% too small at O, and 3% too large at H. In four cells of amorphous InGaZnO₄, semicore potentials raised In's by 10%, Ga's by 9% and Zn's by 4%. No value here is corrected for that. In five defects' cells with the usual potentials, a cutoff of 600 eV or four k-points moved an element's in r²SCAN by under 1% on average. No larger cell was tried, and no second code has repeated a film.", "lab_check": "Against seven measured couplings of Zn, Ga and O in crystalline oxides and hydroxides, r²SCAN's median miss was 20%, which misses our bar of 15%, LAK's 20% and HSE06's 18%. r²SCAN's were 20 to 26% too small at three Ga, 43% at the one Zn, and up to 17% too large at three O. With semicore potentials, which we tried afterwards, its median miss was 18%. We found none at In or H, or in a film.", "series": "Quadrupole couplings: single H atoms in oxygen vacancies in amorphous In–Ga–Zn oxide (In:Ga:Zn = 1:1:2)", "cell": {"name": "cell 6, site 122", "atoms_with_no_defect": "In18 Ga18 Zn36 O90", "side_Å": 12.8, "film's_density_g/cm³": 5.67}, "charge": "−1", "hydrogen_is": "H on metal", "metals_about_the_vacant_site_in_the_perfect_film": "In2Zn2", "atoms_within_4_Å_of_the_defect_or_described_below,_by_their_numbers_in_this_cell,_xyz_in_Å": "the vacant site: -0.02 0.50 1.19; H 161: 0.00 0.00 0.00; Zn 51: -1.34 1.38 0.52; Zn 37: 1.20 -1.11 0.85; In 12: -0.94 -1.21 -1.20; In 8: 1.07 2.06 2.01; In 5: -0.72 -0.22 3.08; O 75: 2.48 0.35 1.18; O 87: -2.46 0.21 -0.70; O 96: 0.59 -2.54 -0.31; O 80: -2.51 0.61 2.08; O 100: 0.06 -1.99 2.33; O 118: 1.21 0.15 3.88; O 156: -0.02 -0.30 -2.97; O 114: -2.13 -2.34 0.45; O 103: -1.47 3.19 0.04; O 94: -0.66 2.65 3.96; Zn 68: -3.30 -0.97 1.13; Zn 59: -0.59 -3.52 1.08; Ga 26: 1.74 -0.61 -3.35; In 3: 3.19 -0.44 3.12; O 98: 1.06 3.27 -1.84; O 128: 1.94 3.93 1.37", "about_this_form": ["A wider search in r²SCAN has since found a lower form at this site and charge.", "In r²SCAN this form's highest filled level lies over the conduction edge or within 0.3 eV of it, so in a larger cell the band may take its electrons.", "Its H is bonded as at charge +1, and metals nearby trap the two further electrons. Except in Ga-rich films with no In, such forms nearly always lie over their site's form at +1 in HSE06, even with the Fermi level at the conduction edge."], "nuclei": [{"nucleus": "²H of atom 161", "is": "an H on metal", "neighbours_(and_how_many_O_each_metal_has)": "Zn at 1.85 Å (3 O), In at 1.95 Å (5 O), Zn at 1.99 Å (3 O); nearest O at 2.56 and 2.62 Å", "C_Q_MHz": {"r²SCAN": -0.031, "LAK": -0.032, "HSE06": -0.032}, "η": {"r²SCAN": 0.37, "LAK": 0.37, "HSE06": 0.38}}, {"nucleus": "¹⁷O of atom 103", "is": "the most changed O within 4 Å", "neighbours_(and_how_many_O_each_metal_has)": "Zn at 1.87 Å (3 O), Zn at 1.94 Å (4 O), Zn at 1.94 Å (5 O)", "from_the_defect_Å": 3.26, "in_the_perfect_film": "Zn at 1.89 Å (4 O), Zn at 2.04 Å (5 O), Zn at 2.09 Å (4 O), Zn at 2.10 Å (4 O)", "moved_from_there_Å": 0.33, "in_the_perfect_film_in_r²SCAN": {"C_Q_MHz": -2.15, "η": 0.81}, "C_Q_MHz": {"r²SCAN": 4.07, "LAK": 3.8, "HSE06": 4.15}, "η": {"r²SCAN": 0.28, "LAK": 0.29, "HSE06": 0.26}}, {"nucleus": "⁶⁷Zn of atom 37", "is": "the nearest metal to an H on metal", "neighbours": "O at 1.94, 1.97 and 2.06 Å; H at 1.85 Å; nearest metal In at 2.97 Å", "from_the_defect_Å": 1.85, "in_the_perfect_film": "O at 1.92, 2.02, 2.04 and 2.15 Å; nearest metal In at 2.95 Å", "moved_from_there_Å": 0.17, "in_the_perfect_film_in_r²SCAN": {"C_Q_MHz": -22.8, "η": 0.43}, "C_Q_MHz": {"r²SCAN": -26.6, "LAK": -26.8, "HSE06": -28.0}, "η": {"r²SCAN": 0.67, "LAK": 0.67, "HSE06": 0.63}}, {"nucleus": "¹¹⁵In of atom 8", "is": "a metal with a share of the trapped electrons", "neighbours": "O at 2.17, 2.20 and 2.36 Å; nearest metal Zn at 2.91 Å", "from_the_defect_Å": 2.06, "in_the_perfect_film": "O at 2.12, 2.13, 2.15, 2.21, 2.34 and 2.35 Å; nearest metal Zn at 2.96 Å", "moved_from_there_Å": 0.34, "s_electrons_gained_in_r²SCAN": 0.21, "in_the_perfect_film_in_r²SCAN": {"C_Q_MHz": -222, "η": 0.58}, "C_Q_MHz": {"r²SCAN": -324, "LAK": -337, "HSE06": -353}, "η": {"r²SCAN": 0.49, "LAK": 0.48, "HSE06": 0.46}}], "other_atoms_within_4_Å": {"columns": "the atom (and its neighbours), its distance from the defect in Å, C_Q in MHz in the perfect film in r²SCAN, the same here in r²SCAN, LAK and HSE06, and η here in r²SCAN", "rows": ["Zn 51 (3 O and 1 H, was 4 O) 1.73 21.9 -22.6 -22.5 -23.6 0.84", "In 12 (5 O and 1 H, was 5 O) 1.95 -138 -154 -156 -163 0.90", "In 5 (4 O, was 5 O) 2.14 212 -185 -178 -190 0.43", "O 75 (In2Zn2) 2.50 2.33 -1.98 -1.97 -1.97 0.79", "O 87 (In2Zn2, was In2Zn) 2.56 3.26 -1.82 -1.63 -2.03 0.59", "O 96 (InZn3) 2.62 3.33 1.23 1.24 1.22 0.42", "O 80 (InGaZn2) 2.64 -2.82 -3.85 -3.67 -3.95 0.20", "O 100 (InGaZn2) 2.74 -2.47 -3.55 -3.30 -3.70 0.56", "O 118 (In3, was In4) 2.98 4.44 5.51 5.18 5.71 0.55", "O 156 (In2Ga) 2.98 5.82 5.77 5.26 6.09 0.07", "O 114 (In2Zn2) 3.20 -1.97 1.95 1.84 1.98 0.95", "O 94 (InZn2, was In2Zn2) 3.56 -4.01 -3.85 -3.65 -4.17 0.47", "Zn 68 (5 O, was 4 O) 3.60 -17.1 -15.7 -16.1 -16.3 0.74", "Zn 59 (5 O) 3.73 30.9 17.0 17.5 17.0 0.12", "Ga 26 (4 O) 3.82 14.5 15.2 15.2 15.9 0.79", "In 3 (6 O) 3.86 -215 180 178 191 0.96", "O 98 (GaZn2) 3.90 4.58 4.54 4.12 4.76 0.84", "O 128 (In2Zn2) 3.95 -3.45 2.52 2.32 2.63 0.94"]}, "run_times": ["r²SCAN ground state, with core levels and field gradients, in VASP, 2 runs (162 atoms): 575 to 716 s each on 16 vCPUs (AMD EPYC).", "LAK ground state, with core levels and field gradients, in VASP (162 atoms): 807 s on 16 vCPUs (AMD EPYC).", "HSE06 ground state, with core levels and field gradients, in VASP (162 atoms): 6,725 s on 16 vCPUs (AMD EPYC)."]}